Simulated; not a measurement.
{"formula": "Zr2VPd9", "space_group": "P4/mmm", "property": "relaxed structure and formation energy", "method": {"name": "r²SCAN", "program": "dft", "known_error": "On magnetic metals in our tests, it missed measured formation enthalpies by 0.08 eV per atom and volumes by 2% on average. Its competing phases and elements may have used any of our builds. Put on one zero, their energies agreed within 0.13 meV per atom in nine of ten, but about one magnetic run in fifty ended in another state."}, "notes": ["A learned potential took the relaxation's first steps, and DFT finished it. No distortion of lower symmetry was looked for, except any that an order of spins or orbitals brings, so the crystal may be unstable against one.", "The hull is built from a list of measured and predicted phases of these elements, in the same method. Most of those were relaxed by a learned potential and then loosely by DFT, which in a few left the potential's cell as it was.", "In our tests the cohesive energies of 22 transition metals missed by 0.4 eV per atom on average, and a compound carries its elements' errors in proportion.", "The states at the Fermi level are averaged over about 0.1 eV.", "A label such as Pd1 counts that element's sites, in the structure's order.", "The formation energy is relative to ω-Zr (lower in r²SCAN than its usual form), bcc V and fcc Pd (ferromagnetic in r²SCAN, unlike the real metal; the moments lower that metal by about 10 meV per Pd atom).", "Our list of phases has no other structure of this formula, so none was compared.", "r²SCAN can give a metal moments that are too large, or that the real one lacks, and can choose the wrong order."], "caution": "Some of these results are doubtful; see the notes after them.", "values": {"formation_energy_eV_per_atom": -0.654, "energy_above_hull_meV_per_atom": 3, "cohesive_energy_eV_per_atom": 5.07, "band_gap_eV": 0.0, "states_at_fermi_level_per_eV_per_atom": 0.25, "unenhanced_sommerfeld_coefficient_mJ_per_K2_per_mol_of_atoms": 0.58, "density_g_per_cm3": 10.59, "volume_Å3_per_atom": 15.57, "magnetic_order": "antiferromagnetic", "kind_of_order_is_decided_in_this_method": false, "net_moment_μB_per_formula_unit": 0.0, "dimensions_of_bonding": 3, "is_polar": false, "nearest_neighbours_Å": {"Pd–Pd": 2.77, "V–Pd": 2.77, "Zr–Pd": 2.8}, "neighbours": {"Zr": "12 Pd (4 at 2.80, 4 at 2.81 and 4 at 2.84 Å) [cuboctahedron]", "V": "12 Pd (8 at 2.77 and 4 at 2.81 Å) [cuboctahedron]", "Pd1": "8 Pd at 2.77 Å and 4 V at 2.81 Å [cuboctahedron]", "Pd2": "8 Pd at 2.81 Å and 4 Zr at 2.84 Å [cuboctahedron]", "Pd3": "4 Zr at 2.81 Å and 8 Pd (4 at 2.81 and 4 at 2.82 Å) [cuboctahedron]", "Pd4": "2 V at 2.77 Å, 8 Pd (2 at 2.77, 4 at 2.81 and 2 at 2.82 Å) and 2 Zr at 2.80 Å [cuboctahedron]"}, "shortest_distances_of_other_pairs_Å": {"Zr–V": 3.9, "Zr–Zr": 3.97, "V–V": 3.97}, "lowest_mixture_of_other_formulas": [{"formula": "ZrPd3", "space_group": "P6_3/mmc", "share_of_atoms": 0.667, "formation_energy_eV_per_atom": -0.847, "structure_is_from": "the Materials Project"}, {"formula": "VPd3", "space_group": "I4/mmm", "share_of_atoms": 0.333, "formation_energy_eV_per_atom": -0.278, "structure_is_from": "the Materials Project"}], "energy_above_that_mixture_meV_per_atom": 3}, "structure": {"cell": {"a": 3.968, "c": 11.864}, "sites": [["Zr", "2g", 0, 0, 0.3284], ["V", "1a", 0, 0, 0], ["Pd", "1c", 0.5, 0.5, 0], ["Pd", "2e", 0, 0.5, 0.5], ["Pd", "2h", 0.5, 0.5, 0.3317], ["Pd", "4i", 0, 0.5, 0.1624]], "relaxed_in": "r²SCAN", "before_relaxation": {"source": "a calculated one from the Alexandria database", "space_group": "P4/mmm", "cell": {"a": 3.999, "c": 11.97}, "sites": [["Zr", "2g", 0, 0, 0.3284], ["V", "1a", 0, 0, 0], ["Pd", "1c", 0.5, 0.5, 0], ["Pd", "2e", 0, 0.5, 0.5], ["Pd", "2h", 0.5, 0.5, 0.3312], ["Pd", "4i", 0, 0.5, 0.1617]]}}, "notes_on_the_results": {"notes": ["The magnetic order is undecided, since the lowest states are too close to rank with confidence."]}, "run_times": {"relaxation_and_ground_state": ["The learned potential PET-OMat, first guess at the structure, which DFT may not use (12 atoms): 7 s on 4 vCPUs (AMD EPYC).", "r²SCAN single point, 3 runs (12 atoms): from 13 s (256 k-points, light settings) to 33 s (256 k-points, spin-polarised, light settings) on 4 vCPUs (AMD EPYC), summing to 62 s.", "r²SCAN single point, 9 runs (spin-polarised): from 14 s (12 atoms, 486 k-points) to 3.0 min (48 atoms, 64 k-points, light settings) on 16 vCPUs, summing to 6.5 min.", "r²SCAN relaxation (12 atoms, 196 k-points, spin-polarised, 5 steps): 15 s on 16 vCPUs (AMD EPYC).", "r²SCAN single point with band energies (24 atoms, 324 k-points, bands at 77 k-points, spin-polarised): 90 s on 16 vCPUs (AMD EPYC).", "Together these used 2.3 vCPU-hours."]}}